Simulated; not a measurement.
{"formula": "Au2InTe", "space_group": "P4/mmm", "property": "orbital make-up of the electronic states", "method": {"name": "r²SCAN, with Löwdin's projections of the states", "program": "our DFT code", "known_error": "In our tests on 61 crystals, our DFT code and VASP agreed within 0.05 eV on a centre and 1 point on a share nine times in ten, but another choice of orbitals often changes a share by 10 to 60% of itself, and typically moves a centre by 0.1 eV, or by 0.3 for an early metal's d and 0.7 for a metal's p."}, "notes": ["Our DFT code projects the states on free atoms' orbitals, made orthogonal by Löwdin's method, and our own script averages over energy, so counts and shares are approximate.", "A shell's centre is the mean energy of the middle 80% of its filled states, over all its element's atoms, and its marks are the means around their 10% and 90% points. Its count includes its share of the bonds, so a formally empty shell has one too.", "Energies are from the Fermi level, and states are counted down to −12 eV, or −17 for In 5s, In 5p, Te 5s and Te 5p. A shell may have gaps between its marks, so its centre is a mean and needn't be a level. Weight in a distant band can pull a mark far out, and the centre too.", "Densities of states are of both spins, and are converged to about 5%, except beside narrow peaks and in dips. Those at the Fermi level are averaged over about 0.1 eV, so beside a steep edge they take in its tail.", "The rest of the states lies in shells that aren't named, such as most elements' outer s, or in no orbital, as between the atoms. Most metals' empty p shells aren't projected on, so their neighbours' counts and shares take in part of that weight.", "These states are calculated without spin–orbit coupling, which would split Au 5d, In 5p and Te 5p."], "values": {"filled_shells": {"Au 5d": {"electrons_per_atom": 9.6, "centre_eV": -4.64, "lower_mark_eV": -5.8, "upper_mark_eV": -3.4}, "In 5s": {"electrons_per_atom": 1.6, "centre_eV": -4.99, "lower_mark_eV": -7.7, "upper_mark_eV": -1.0}, "In 5p": {"electrons_per_atom": 1.8, "centre_eV": -3.68, "lower_mark_eV": -7.7, "upper_mark_eV": -0.5}, "Te 5s": {"electrons_per_atom": 1.9, "centre_eV": -11.89, "lower_mark_eV": -12.9, "upper_mark_eV": -4.9}, "Te 5p": {"electrons_per_atom": 4.2, "centre_eV": -3.91, "lower_mark_eV": -6.7, "upper_mark_eV": -0.8}}, "states_at_the_fermi_level_per_eV_per_atom": 0.37, "mean_states_per_eV_per_atom_in_ranges_from_the_fermi_level": {"−1.5 to 0 eV": 0.38, "−0.3 to 0 eV": 0.39, "0 to 0.3 eV": 0.36, "0 to 1.5 eV": 0.4}, "shares_at_the_fermi_level_percent": {"Te 5p": 32, "In 5p": 25, "Au 5d": 14, "In 5s": 9, "Te 5s": 3, "the rest": 18}, "states_at_the_fermi_level_per_eV_per_atom_of_its_element": {"Au 5d": 0.1, "In 5s": 0.13, "In 5p": 0.37, "Te 5s": 0.038, "Te 5p": 0.48}}, "structure": {"cell": {"a": 4.027, "c": 5.817}, "sites": [["Au", "1a", 0, 0, 0], ["Au", "1d", 0.5, 0.5, 0.5], ["In", "1b", 0, 0, 0.5], ["Te", "1c", 0.5, 0.5, 0]], "relaxed_in": "r²SCAN", "starting_structure": "a calculated one from the Alexandria database"}, "ground_state": {"method": "r²SCAN", "program": "our DFT code", "energy_above_hull_meV_per_atom": 129, "magnetic_order": "none"}, "notes_on_the_results": {"notes": ["Within 1.5 eV of the Fermi level the density of states, per eV and atom and averaged over about 0.1 eV, is highest (0.48) at the lower end of that range. Within 1.5 eV of the Fermi level it is lowest (0.32) at −0.95 eV.", "The remaining notes are on the crystal's structure and ground state.", "The crystal's relaxation began in space group P2/m with 4 atoms in the primitive cell, and ended within 0.03 Å of the higher symmetry of space group P4/mmm."]}, "run_times": {"this_property": ["Our DFT code, r²SCAN single point with density of states (4 atoms, 486 k-points, 3,072-point k-mesh for the density of states): 14 s on 16 vCPUs (AMD EPYC)."]}}